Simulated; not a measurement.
{"reaction": "[Ti(OH)₄(H₂O)₂] + e⁻ ⇌ [Ti(OH)₄(H₂O)₂]⁻", "what": "Reduction of Ti(IV) with only water's ligands, at a net charge of 0, to Ti(III), with no proton", "about": "An equilibrium in water at 25 °C and infinite dilution, of the sort that decides what wet etches, cleans and polishes dissolve and keep in solution. A complex here has one central atom, and is given in its lowest form found, with whatever number of bound waters that has. Ions and ligands are crossed to fill series, so many of these species would really precipitate, polymerise or react further, or form too slowly to be seen, and none of that is considered.", "series": ["Reduction of M(IV) with only water's ligands, at a net charge of 0, to M(III), with no proton", "Reduction of Ti(IV) with only water's ligands, at a net charge of q, to Ti(III), with no proton"], "method": {"solvent": "There are two models of the water, both inside a continuum. The fuller one gives each solute 12 explicit outer waters, beyond any that are bound to its centre. The other has no outer waters. The continuum has no hydrogen bonds, and hydrates small or highly charged ions too weakly, so without outer waters a reaction that neutralises charge is often too favourable by many powers of ten.", "structures": "The learned potential OrbMol-v2, with a cheap continuum and corrections from DFT, searched the number of bound waters, the donors, the protons' places, the shape and the conformation. The lowest forms were then relaxed in B3LYP-D4 by PySCF, in C-PCM water with SMD's radii, with def2-SVP on H to F, def2-TZVP on heavier atoms (less the main groups' f functions), and diffuse functions on N, chalcogens and halogens. They were ranked by their free energy in ωB97M-V, the main method, less 8 kJ/mol for each bound water, which is our estimate of its gain from outer waters. The lowest was given outer waters, as were any close second and any likely form with one or two more bound waters, which may last only among outer ones. The lowest of those was then taken, by that method and the potential's vibrations, or by DFT's own where those were in doubt. It's used in every method. The model with no outer waters uses the form from which that cluster was begun, which needn't be its own lowest. Except under its clusters, a species is described below as it is with no outer waters.", "outer_waters": "The learned potential searched about 250 arrangements of the outer waters on that form, and B3LYP-D4 relaxed the whole of the likeliest cluster in which the solute keeps its protons and ligands. Its vibrations are from one-sided differences of DFT's forces, less the potential's estimate of their anharmonic error. A solute X has the chemical potential of X(H₂O)₁₂, less that of (H₂O)₁₂ at a twelfth of the liquid's concentration. One minimum so stands for the liquid's many arrangements. Bound waters may come off as it relaxes, which leaves more than 12 outer ones, and those further ones are subtracted at water's own chemical potential. The solute's conformation isn't searched again among the waters, so it may keep an inner hydrogen bond that they would really open. A free ligand, or an ion with only water's ligands, usually has the mean of two or three independent searches. Any CCSD(T) value with outer waters is ωB97M-V's, plus what CCSD(T) changes in the reaction without them, in which each proton is for this counted as H₃O⁺ less H₂O. There is none if a species has another form among the waters.", "free_energies": "All methods share the terms for nuclear motion: a rigid rotor with B3LYP-D4's unscaled harmonic vibrations, from differences of its forces, with Grimme's free-rotor entropy for modes under about 100 cm⁻¹. Small imaginary wavenumbers, which waters' nearly free turns often give, count as real. The terms include the spin's multiplicity and the symmetry number, which for a complex and its clusters is that of its donors on the nearest ideal polyhedron, halved if it's chiral and its ligand isn't. A linear complex has the whole molecule's, if that is larger. Other forms, conformers and orbital degeneracy aren't counted. Solutes are at 1 mol/L, and water is the pure liquid.", "stand_ins": "So it searched again, with a closed-shell element standing in for the centre, for the outer waters of [Ti(OH)₄(H₂O)₂], and for the forms and outer waters of [Ti(OH)₄(H₂O)]⁻. DFT relaxed both results with the real element, and the second was taken if it was clearly lower or a new form.", "energies": "Final energies are single points by PySCF, in the def2-TZVPD basis with density fitting, in SMD's continuum of water at 25 °C, with SMD18's radii for Br and I and at least 2 Å for each metal. Elements past Kr have def2's scalar-relativistic core potentials, and there is no other relativity, no spin–orbit coupling and no counterpoise correction. The second continuum is C-PCM, with 1.2 times the van der Waals radii (1.32 Å for H, and at least 2.4 Å for metals) and no surface tensions. The values in a vacuum are on the same structures. There most ions with two or more negative charges don't bind their last electrons, which only the basis holds in. Open shells are unrestricted. Several fillings of the centre's open shell were tried where its levels lie close.", "water": "With outer waters, a water molecule's chemical potential is the step from (H₂O)₁₂ to (H₂O)₁₃, by the means of about 16 searches of each. Without them, it's that of one molecule in the continuum, at 55.34 mol/L.", "protons": "With outer waters, the proton's chemical potential is calculated, as the step from (H₂O)₁₂ to H⁺(H₂O)₁₂. Without them it isn't calculated: its hydration free energy is −1112.5 kJ/mol, which Tissandier and colleagues derived from measurements (as given by Kelly, Cramer and Truhlar, J. Phys. Chem. B 111, 408).", "electrons": "The electron is at the standard hydrogen electrode, with H₂ gas at 1 bar calculated in the same method.", "properties": "Charges, spins and Wiberg's bond orders are of ωB97M-V's orbitals in SMD, in intrinsic atomic orbitals that are built on the free atoms' Hartree–Fock orbitals. The frontier levels are that calculation's too, where the lowest empty one is often a diffuse state, and the dipole is about the centre of mass.", "tests": "Of 464 species that were searched again with twice the starts, 13 came out over 14 kJ/mol lower with outer waters, which is 2.5 powers of ten in a constant, and 13 as much higher. The largest fall was 25 kJ/mol. Of 925 searches of outer waters on ions that had several, 1 ended over 25 kJ/mol above their middle one, or the lower of two. Such a stray is left out, but wouldn't be noticed in a complex with a ligand, which nearly always has only one. In 189 reactions with no outer waters, ωB97M-V/def2-QZVPPD was 2.9 kJ/mol from the main method on average (4.2% of their free energies' mean size). In 189 reactions with no outer waters, ωB97M-V by Psi4 was 0.9 kJ/mol from the main method on average (1.3% of their free energies' mean size).", "runs": "The runs below include those on rival forms, whose warnings needn't apply to the forms that are used."}, "results": [{"model": "with 12 outer waters", "equation": "[Ti(OH)₄(H₂O)₂] + e⁻ ⇌ [Ti(OH)₄(H₂O)₂]⁻", "known_error": "Against 76 potentials that were measured, or follow from measured constants, ωB97M-V's values with 12 outer waters were 0.20 V off on average (34% of their mean size), with a mean error of +0.12. The other methods' average misses were: PBE0-D3(BJ) 0.19, r²SCAN-D4 0.31, CCSD(T) 0.08 (on 12). Between like-charged cases that differ only in the ion or the ligand, the 104 changes were off by 35% of their measured mean size, and 96% of the 83 of 0.2 V or more had the right sign. Within one oxidation state, the 46 changes were off by 14% of their measured mean size, and 100% of the 35 of 0.2 V or more had the right sign. The check of ωB97M-V, whose marks were 0.3 V, 50% and 85%, was passed. For the 5 with this case's charges, the mean error was +0.05, with a standard deviation of 0.33. For the 47 with only water's ligands, the mean error was +0.14, with a standard deviation of 0.27. Too few have this ion to give an error for those.", "scatter": "Independent searches of one solute's outer waters scatter by about 6 kJ/mol, which here is a standard deviation of about 0.06 in the value.", "standard potential against the hydrogen electrode, in V": {"ωB97M-V": -0.64, "PBE0-D3(BJ)": -0.75, "r²SCAN-D4": -1.21}, "agreement": "The 3 methods agree in sign, and span 0.57, or 89% of ωB97M-V's value. They share the structures and the model of the water, whose errors aren't in that spread."}, {"model": "with no outer waters", "equation": "[Ti(OH)₄(H₂O)₂] + e⁻ ⇌ [Ti(OH)₄(H₂O)]⁻ + H₂O", "known_error": "Against 76 potentials that were measured, or follow from measured constants, ωB97M-V's values with no outer waters were 0.47 V off on average (83% of their mean size), with a mean error of +0.43. The other methods' average misses were: PBE0-D3(BJ) 0.36, r²SCAN-D4 0.27, LC-ωPBE-D3(BJ) 0.44, CCSD(T) 0.29 (on 12). Between like-charged cases that differ only in the ion or the ligand, the 104 changes were off by 29% of their measured mean size, and 99% of the 83 of 0.2 V or more had the right sign. Within one oxidation state, the 46 changes were off by 18% of their measured mean size, and 100% of the 35 of 0.2 V or more had the right sign. The check of ωB97M-V, whose marks were 0.3 V, 50% and 85%, was missed. For the 5 with this case's charges, the mean error was +0.32, with a standard deviation of 0.23. For the 47 with only water's ligands, the mean error was +0.43, with a standard deviation of 0.37. Too few have this ion to give an error for those.", "standard potential against the hydrogen electrode, in V": {"ωB97M-V": -0.86, "PBE0-D3(BJ)": -1.14, "r²SCAN-D4": -1.62, "LC-ωPBE-D3(BJ)": -0.9}, "agreement": "The 4 methods agree in sign, and span 0.76, or 88% of ωB97M-V's value. They share the structures and the model of the water, whose errors aren't in that spread.", "in_another_continuum": {"ωB97M-V in C-PCM": -1.04}}], "free_energy's_parts_kJ_per_mol, with H₂ as the reductant": {"ωB97M-V energy in a vacuum": 1473.9, "ωB97M-V SMD solvation": -226.2, "the protons' cited hydration": -1112.5, "B3LYP-D4 nuclear motion, with spin and symmetry": -51.8, "total with no outer waters": 83.4, "ωB97M-V change to the model with outer waters": -21.6, "total with 12 outer waters": 61.8}, "species": [{"species": "[Ti(OH)₄(H₂O)₂]", "spin": "singlet", "coordination_number": 6, "shape": "distorted octahedral", "opposite_each_other": ["H₂O and OH", "H₂O and OH", "OH and OH"], "bonds_to_the_centre": [{"donor": "OH", "B3LYP-D4_lengths_Å": [1.843, 1.851, 1.873, 1.9], "ωB97M-V_bond_orders": [0.96, 0.92, 0.86, 0.77]}, {"donor": "H₂O", "B3LYP-D4_lengths_Å": [2.32, 2.424], "ωB97M-V_bond_orders": [0.22, 0.17]}], "ωB97M-V_charges_e": {"Ti": 1.49, "OH, on average": -0.43, "H₂O, on average": 0.12}, "most_positive_proton": {"on": "O", "ωB97M-V_charge_e": 0.427, "B3LYP-D4_bond_length_Å": 0.97}, "ωB97M-V_levels_eV": {"highest filled": -10.737, "lowest empty": 0.595}, "ωB97M-V_dipole_D": 10.85, "ωB97M-V_SMD_solvation_energy_kJ_per_mol": -156.3, "B3LYP-D4_zero_point_energy_kJ_per_mol": 260.5, "symmetry_number": 2, "searched": {"relaxations by the learned potential": 264, "constitutions ranked by DFT": 17, "forms that DFT began to relax": 7}, "other_forms": [{"form": "[Ti(OH)₄]", "spin": "singlet", "shape": "tetrahedral", "donors": {"OH": 4}, "free_energy_above_it_with_no_outer_waters_kJ_per_mol": {"ωB97M-V": -23.2, "PBE0-D3(BJ)": -31.7, "r²SCAN-D4": -17.3, "LC-ωPBE-D3(BJ)": -33.4}}, {"form": "[Ti(OH)₄(H₂O)]", "spin": "singlet", "shape": "trigonal bipyramidal", "donors": {"OH": 4, "H₂O": 1}, "free_energy_above_it_with_no_outer_waters_kJ_per_mol": {"ωB97M-V": -15.1, "PBE0-D3(BJ)": -18.9, "r²SCAN-D4": -11.7, "LC-ωPBE-D3(BJ)": -19.8}}], "B3LYP-D4_harmonic_wavenumbers_cm⁻¹": "87 100 108 117 133 148 163 182 195 209 234 239 251 255 273 288 305 355 393 480 500 535 557 566 611 647 667 675 745 1562 1581 3757 3759 3788 3791 3797 3825 3837 3840", "B3LYP-D4_atoms_Å": "Ti 0.000 0.000 0.000; O 1.343 0.568 -1.126; O -1.438 0.320 -1.120; O 0.126 -1.882 -0.228; O -0.045 1.506 1.113; O 1.475 -0.703 1.647; O -1.652 -0.737 1.613; H 1.699 -0.037 -1.797; H -2.340 0.140 -0.810; H -0.340 -2.217 -1.011; H 0.013 1.524 2.079; H 1.365 -0.333 2.537; H 1.456 -1.668 1.757; H -1.644 -0.243 2.448; H -1.512 -1.664 1.862", "forms_compared_with_outer_waters": {"about": "Each is from its own search, and as DFT left it. Their free energies are by ωB97M-V and the learned potential's vibrations, and are unsure by about 10 kJ/mol. ", "forms": [{"form": "[Ti(OH)₄(H₂O)₂]", "spin": "singlet", "shape": "octahedral", "donors": {"OH": 4, "H₂O": 2}, "free_energy_kJ_per_mol": 0}, {"form": "[Ti(OH)₄(H₂O)]", "spin": "singlet", "shape": "trigonal bipyramidal", "donors": {"OH": 4, "H₂O": 1}, "free_energy_kJ_per_mol": 0}, {"form": "[Ti(OH)₄]", "spin": "singlet", "shape": "tetrahedral", "donors": {"OH": 4}, "free_energy_kJ_per_mol": 4}]}, "its_clusters_with_outer_waters": [{"hydrogen_bonds_given_to_the_outer_waters": 8, "hydrogen_bonds_taken_from_them": 6, "ωB97M-V_charge_on_them_e": 0.03, "B3LYP-D4_bonds_to_the_centre_Å": {"OH": [1.845, 1.846, 1.859, 1.969], "H₂O": [2.232, 2.536]}, "ωB97M-V_chemical_potential_less_that_with_no_outer_waters_kJ_per_mol": 7.1}, {"hydrogen_bonds_given_to_the_outer_waters": 6, "hydrogen_bonds_taken_from_them": 6, "ωB97M-V_charge_on_them_e": 0.01, "B3LYP-D4_bonds_to_the_centre_Å": {"OH": [1.823, 1.834, 1.872, 1.958], "H₂O": [2.372, 2.415]}, "ωB97M-V_chemical_potential_less_that_with_no_outer_waters_kJ_per_mol": -1.8}], "the_first_cluster's_B3LYP-D4_atoms_Å": "Ti 0.000 0.000 0.000; O 1.303 0.702 -1.125; O -1.539 -0.031 -1.017; O 0.402 -1.881 -0.421; O -0.358 1.558 0.924; O 1.480 -0.430 1.614; O -1.364 -1.196 1.772; H 1.710 0.078 -1.760; H -1.700 -0.844 -1.561; H -0.317 -2.270 -0.968; H 0.272 2.135 1.428; H 1.303 0.044 2.468; H 1.485 -1.382 1.849; H -1.519 -0.641 2.574; H -0.800 -1.935 2.065; O 1.498 3.021 2.282; H 1.488 2.342 2.988; H 2.195 2.737 1.644; O -1.685 -2.435 -2.222; H -1.142 -2.792 -2.961; H -2.354 -3.101 -1.939; O -3.865 -2.060 0.920; H -4.140 -1.204 0.526; H -2.960 -1.853 1.254; O 0.206 -3.048 -4.144; H 0.462 -3.978 -4.244; H 0.943 -2.633 -3.633; O -1.814 0.544 3.840; H -2.305 1.180 3.252; H -2.406 0.331 4.577; O 3.168 2.222 0.219; H 3.881 1.621 0.483; H 2.533 1.655 -0.285; O 2.045 -1.735 -2.530; H 1.545 -1.905 -1.684; H 2.928 -2.112 -2.397; O 0.776 -3.104 1.868; H 0.669 -2.865 0.904; H 1.201 -3.973 1.903; O 0.912 0.851 3.942; H -0.069 0.770 4.023; H 1.284 0.490 4.760; O -2.807 2.161 1.924; H -1.914 2.036 1.513; H -3.393 1.664 1.312; O -4.006 0.563 -0.057; H -4.565 0.937 -0.754; H -3.118 0.412 -0.475; O -3.679 -3.917 -1.074; H -3.420 -4.755 -0.663; H -3.760 -3.274 -0.321"}, {"species": "[Ti(OH)₄(H₂O)]⁻", "spin": "doublet", "spins_tried": ["doublet"], "ωB97M-V_⟨S²⟩": 0.752, "coordination_number": 5, "shape": "trigonal bipyramidal", "opposite_each_other": ["H₂O and OH"], "bonds_to_the_centre": [{"donor": "OH", "B3LYP-D4_lengths_Å": [1.944, 1.948, 1.974, 1.984], "ωB97M-V_bond_orders": [0.68, 0.67, 0.62, 0.63]}, {"donor": "H₂O", "B3LYP-D4_lengths_Å": [2.277], "ωB97M-V_bond_orders": [0.22]}], "ωB97M-V_charges_e": {"Ti": 1.32, "OH, on average": -0.61, "H₂O": 0.12}, "ωB97M-V_spin_on_the_centre": 0.97, "most_positive_proton": {"on": "O", "ωB97M-V_charge_e": 0.427, "B3LYP-D4_bond_length_Å": 0.97}, "ωB97M-V_levels_eV": {"highest filled": -6.659, "lowest empty": 0.716}, "ωB97M-V_dipole_D": 7.02, "ωB97M-V_SMD_solvation_energy_kJ_per_mol": -351.7, "B3LYP-D4_zero_point_energy_kJ_per_mol": 192.3, "symmetry_number": 3, "searched": {"relaxations by the learned potential": 660, "constitutions ranked by DFT": 23, "forms that DFT began to relax": 21}, "other_forms": [{"form": "[Ti(OH)₄]⁻", "spin": "doublet", "shape": "tetrahedral", "donors": {"OH": 4}, "free_energy_above_it_with_no_outer_waters_kJ_per_mol": {"ωB97M-V": 4.9, "PBE0-D3(BJ)": -3.3, "r²SCAN-D4": 3.1, "LC-ωPBE-D3(BJ)": -1.2}}], "B3LYP-D4_harmonic_wavenumbers_cm⁻¹": "89 92 118 147 158 177 181 193 238 253 269 300 349 360 462 484 518 526 540 550 572 605 616 1578 3756 3785 3787 3806 3813 3832", "B3LYP-D4_atoms_Å": "Ti 0.000 0.000 0.000; O 0.212 -1.964 -0.181; O 0.588 0.412 -1.806; O 1.327 0.122 1.457; O -0.097 2.252 0.319; O -1.854 -0.011 0.598; H 0.578 1.341 -2.077; H -0.927 2.703 0.096; H -2.221 -0.869 0.854; H 1.726 -0.721 1.717; H -0.400 -2.410 -0.785; H 0.114 2.537 1.223", "forms_compared_with_outer_waters": {"about": "Each is from its own search, and as DFT left it. Their free energies are by ωB97M-V and the learned potential's vibrations, and are unsure by about 10 kJ/mol. ", "forms": [{"form": "[Ti(OH)₄(H₂O)₂]⁻", "spin": "doublet", "shape": "octahedral", "donors": {"OH": 4, "H₂O": 2}, "free_energy_kJ_per_mol": 0}, {"form": "[Ti(OH)₄(H₂O)]⁻", "spin": "doublet", "shape": "trigonal bipyramidal", "donors": {"OH": 4, "H₂O": 1}, "free_energy_kJ_per_mol": 8}]}, "its_clusters_with_outer_waters": [{"its_form_in_this_cluster": {"form": "[Ti(OH)₄(H₂O)₂]⁻", "spin": "doublet", "shape": "octahedral", "donors": {"OH": 4, "H₂O": 2}}, "hydrogen_bonds_given_to_the_outer_waters": 5, "hydrogen_bonds_taken_from_them": 9, "ωB97M-V_charge_on_them_e": -0.5, "B3LYP-D4_bonds_to_the_centre_Å": {"OH": [1.958, 2.004, 2.007, 2.016], "H₂O": [2.381, 2.384]}, "ωB97M-V_chemical_potential_less_that_with_no_outer_waters_kJ_per_mol": -42.7}, {"its_form_in_this_cluster": {"form": "[Ti(OH)₄(H₂O)₂]⁻", "spin": "doublet", "shape": "octahedral", "donors": {"OH": 4, "H₂O": 2}}, "hydrogen_bonds_given_to_the_outer_waters": 6, "hydrogen_bonds_taken_from_them": 7, "ωB97M-V_charge_on_them_e": -0.42, "B3LYP-D4_bonds_to_the_centre_Å": {"OH": [1.973, 1.987, 1.99, 2.02], "H₂O": [2.321, 2.452]}, "ωB97M-V_chemical_potential_less_that_with_no_outer_waters_kJ_per_mol": -27.5}], "the_first_cluster's_B3LYP-D4_atoms_Å": "Ti 0.000 0.000 0.000; O 0.813 -1.613 0.894; O 1.272 1.399 0.662; O 1.085 -0.225 -1.673; O -1.620 -1.587 -0.736; O -1.331 1.300 -0.610; O -1.165 -0.045 2.076; H 1.438 -2.115 0.352; H 1.157 1.539 1.616; H 0.631 -0.729 -2.372; H -2.542 -1.256 -0.555; H -1.520 -2.398 -0.215; H -2.194 1.005 -0.933; H -1.245 -0.984 2.365; H -2.081 0.324 2.070; O 0.675 1.236 3.679; H 1.425 0.618 3.518; H -0.073 0.792 3.215; O 1.335 4.001 0.241; H 2.265 4.271 0.220; H 1.355 2.997 0.287; O 3.841 0.634 0.644; H 3.817 -0.147 0.049; H 2.901 0.969 0.610; O 0.035 3.852 2.731; H 0.347 2.994 3.092; H 0.581 3.998 1.925; O -0.920 -2.762 2.480; H -0.171 -2.471 1.877; H -0.499 -3.014 3.314; O -2.172 3.217 1.077; H -1.779 2.566 0.429; H -1.444 3.424 1.706; O -4.022 -0.473 -0.285; H -4.795 -1.046 -0.172; H -3.983 0.085 0.528; O 2.528 -0.725 2.847; H 3.161 -0.255 2.266; H 1.872 -1.083 2.192; O -0.778 -1.780 -3.369; H -0.497 -2.690 -3.545; H -1.164 -1.805 -2.464; O 2.763 1.732 -2.396; H 2.111 1.013 -2.162; H 3.346 1.770 -1.623; O 3.318 -1.546 -1.081; H 3.847 -1.628 -1.887; H 2.480 -1.069 -1.362; O -3.622 1.135 1.914; H -3.199 2.013 1.699; H -4.182 1.273 2.692"}], "run_times": ["a search by a learned potential (OrbMol-v2, with a cheap continuum), with single points by B3LYP-D4 in C-PCM water in PySCF, 4 runs (3 to 18 atoms): 18 to 174 s each on 8 vCPUs (AMD EPYC).", "relaxation of the likeliest forms by B3LYP-D4 in C-PCM water, in PySCF, 6 runs (15 atoms): 50 to 683 s each on 8 vCPUs (AMD EPYC, Intel Xeon).", "a search by a learned potential (OrbMol-v2, with a cheap continuum), with single points and forces by B3LYP-D4 in C-PCM water in PySCF, 2 runs (15 to 18 atoms): 146 to 307 s each on 8 vCPUs (AMD EPYC, Intel Xeon).", "relaxation of the likeliest forms by B3LYP-D4 in C-PCM water, in PySCF, 2 runs (3 to 9 atoms): 17 to 558 s each on 4 vCPUs (AMD EPYC).", "vibrations by B3LYP-D4 in C-PCM water, in PySCF, 5 runs (2 to 12 atoms): 5 to 366 s each on 4 vCPUs (AMD EPYC).", "def2-TZVPD single points in PySCF, in four functionals in SMD water, and in ωB97M-V also in C-PCM and a vacuum, 11 runs (2 to 15 atoms): 5 to 541 s each on 4 vCPUs (AMD EPYC, Intel Xeon).", "vibrations by B3LYP-D4 in C-PCM water, in PySCF, 2 runs (12 to 15 atoms): 160 to 216 s each on 16 vCPUs (AMD EPYC).", "a search for forms with more bound waters by a learned potential (OrbMol-v2, with a cheap continuum), with single points by B3LYP-D4 in C-PCM water in PySCF, 2 runs (15 to 18 atoms): 45 to 66 s each on 8 vCPUs (AMD EPYC, Intel Xeon).", "a search of outer waters by a learned potential (OrbMol-v2, with a cheap continuum), 12 runs (45 to 51 atoms): 400 to 1,329 s each on 32 vCPUs (AMD EPYC, Intel Xeon).", "relaxation with outer waters by B3LYP-D4 in C-PCM water, in PySCF, 24 runs (45 to 51 atoms): 397 to 4,937 s each on 16 vCPUs (AMD EPYC, Intel Xeon).", "a search of outer waters by a learned potential (OrbMol-v2, with a cheap continuum), with a closed-shell stand-in for the centre, 12 runs (45 to 51 atoms): 612 to 1,769 s each on 32 vCPUs (AMD EPYC, Intel Xeon).", "def2-TZVPD single points in PySCF, in three functionals in SMD water, 12 runs (45 to 51 atoms): 791 to 1,319 s each on 16 vCPUs (AMD EPYC).", "vibrations with outer waters by B3LYP-D4 in C-PCM water, in PySCF, 10 runs (51 atoms): 1,324 to 2,140 s each on 32 vCPUs (AMD EPYC, Intel Xeon).", "a search by a learned potential (OrbMol-v2, with a cheap continuum and a closed-shell stand-in for the centre), with single points by B3LYP-D4 in C-PCM water in PySCF (9 atoms): 85 s on 8 vCPUs (AMD EPYC).", "a search by a learned potential (OrbMol-v2, with a cheap continuum and a closed-shell stand-in for the centre), with single points and forces by B3LYP-D4 in C-PCM water in PySCF (15 atoms): 146 s on 8 vCPUs (AMD EPYC).", "relaxation by B3LYP-D4 in C-PCM water, in PySCF (2 atoms): 17 s on 4 vCPUs (AMD EPYC)."]}